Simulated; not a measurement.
{"formula": "SeO2", "space_group": "Pmc2_1", "property": "Pockels effect", "method": {"name": "r²SCAN perturbation theory for χ⁽²⁾, the Raman tensors and the Born charges, and r²SCAN+rVV10 finite displacements for the vibrations at Γ, in a clamped cell at 0 K and at low optical frequency", "program": "The DFT code, with our own scripts for combining those by Veithen, Gonze and Ghosez's formula", "known_error": "In our tests on ten bulk crystals with gaps over 1.5 eV in r²SCAN, a main entry was typically 16% from the measured one and 0.6 to 1.3 times it, but three or four times off against films of AlN and GaN, and other entries were rougher."}, "notes": ["r is in Voigt's notation, with x, y and z along a, b and c. Symmetry gives the entries that aren't listed, and all change sign in the inverted crystal.", "Each largest value is over all polarisations of the light and directions of the field. The field's sense, which isn't given, is the one that makes r positive, and its parts' signs follow that.", "A field E changes the refractive index n by −n³rE/2.", "The remaining notes are on the crystal's structure and ground state.", "A crystal with this formula and space group has been made, but this one began from another, predicted structure, and needn't have the same arrangement of atoms.", "The gap in r²SCAN+rVV10 is typically 20 to 30% too narrow, by our tests."], "caution": "The crystal's structure or ground state is in some doubt; see the notes after the results.", "structure": {"cell": {"a": 5.081, "b": 4.496, "c": 14.603}, "sites": [["Se", "2a", 0, -0.0423, 0], ["Se", "2a", 0, 0.5254, 0.2521], ["Se", "2b", 0.5, 0.0875, 0.8103], ["Se", "2b", 0.5, 0.335, 0.0629], ["O", "2a", 0, 0.1737, 0.2781], ["O", "2a", 0, 0.3976, 0.52], ["O", "2b", 0.5, -0.0574, 0.9124], ["O", "2b", 0.5, 0.5252, 0.6658], ["O", "4c", 0.249, 0.0593, 0.0831], ["O", "4c", 0.2502, 0.6367, 0.3327]], "relaxed_in": "r²SCAN+rVV10", "starting_structure": "a calculated one from the Alexandria database"}, "values": {"largest_r_pm_per_V": 11.4, "largest_n3r_pm_per_V": 88.4, "largest_n3r_over_the_permittivity_along_the_field_pm_per_V": 9.62, "of_the_largest_r": {"light_polarised": "at θ = 40° from z and φ = 0° from x", "field": "at θ = 56° from z and φ = 0° from x", "electrons_part_pm_per_V": 2.26, "ions_part_pm_per_V": 9.18, "clamped_permittivity_along_the_field": 14.3, "vibrations_that_give_most": [{"frequency_cm-1": 263, "part_pm_per_V": 3.27, "kinetic_energy": "84% on O and 16% on Se"}, {"frequency_cm-1": 150, "part_pm_per_V": 1.31, "kinetic_energy": "98% on O"}]}, "of_the_largest_n3r": {"light_polarised": "at θ = 50° from z and φ = 0° from x", "field": "at θ = 61° from z and φ = 0° from x", "refractive_index": 2.006, "r_pm_per_V": 11.0, "electrons_part_pm_per_V": 2.1, "ions_part_pm_per_V": 8.85, "vibrations_that_give_most": [{"frequency_cm-1": 263, "part_pm_per_V": 3.42, "kinetic_energy": "84% on O and 16% on Se"}, {"frequency_cm-1": 150, "part_pm_per_V": 1.37, "kinetic_energy": "98% on O"}]}, "of_the_largest_n3r_over_the_permittivity": {"light_polarised": "at θ = 40° from z and φ = 0° from x", "field": "at θ = 14° from z and φ = 0° from x", "refractive_index": 1.946, "r_pm_per_V": 8.51, "electrons_part_pm_per_V": 2.13, "ions_part_pm_per_V": 6.38, "clamped_permittivity_along_the_field": 6.52, "vibrations_that_give_most": [{"frequency_cm-1": 575, "part_pm_per_V": 1.01, "kinetic_energy": "75% on O and 25% on Se"}, {"frequency_cm-1": 263, "part_pm_per_V": 0.97, "kinetic_energy": "84% on O and 16% on Se"}]}, "r_pm_per_V": {"r51": 9.69, "r33": 8.5, "r13": 3.19, "r42": 2.41, "r23": -0.37}, "electrons_parts_pm_per_V": {"r51": 1.54, "r33": 2.3, "r13": 1.1, "r42": 0.47, "r23": 0.4}, "ions_parts_pm_per_V": {"r51": 8.15, "r33": 6.2, "r13": 2.09, "r42": 1.94, "r23": -0.77}, "refractive_indices_for_light_polarised": {"along a": 2.165, "along b": 1.975, "along c": 1.83}}, "measured": ["Measured on SeO2 (P42/mbc): refractive index 1.76 (at 589 nm, in the basal plane).", "Measured on SeO2 (P42/mbc): refractive index 1.76 (at 589 nm)."], "ground_state": {"method": "r²SCAN+rVV10", "program": "dft", "energy_above_hull_meV_per_atom": 0, "magnetic_order": "none"}, "notes_on_the_results": {"notes": ["The electrons' response keeps r²SCAN's own gap, which is about 4.2 eV on its k-mesh, though a mesh can miss the band edges. The cell is clamped, as above its acoustic resonances, so the part that a piezoelectric strain adds is left out.", "The remaining notes are on the crystal's structure and ground state.", "The crystal's relaxation moved far from the starting structure."]}, "run_times": {"this_property": ["r²SCAN DFPT Raman tensors and χ⁽²⁾ with their ground state (24 atoms, 24 k-points, 40-point k-mesh for the density and further k-points of its own for the field's response): 1.9 min on 16 vCPUs (Intel Xeon).", "r²SCAN+rVV10 finite-difference Γ-point phonons with their ground state (24 atoms, 32 k-points): 5.4 min on 16 vCPUs (Intel Xeon).", "r²SCAN DFPT permittivity and Born charges with their ground state (24 atoms, 32 k-points, further k-points of its own for the field's response): 15 s on 16 vCPUs (AMD EPYC).", "Together these used 2.0 vCPU-hours."]}}